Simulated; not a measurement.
{"formula": "CaMn(SeO4)2", "space_group": "I-4m2", "property": "orbital make-up of the electronic states", "method": {"name": "r²SCAN+U (U = 1.7 eV on Mn), with Löwdin's projections of the states", "program": "our DFT code", "known_error": "In our tests on eleven compounds of Cr to Ni, VASP's U, which acts on other orbitals than our DFT code's, gave the d states 1 to 9 points more of the valence edge, in one made the lowest empty state another band's, and moved the d states' centre up by up to 0.4 eV and the anion's p down by up to 0.6 in the five where those were compared, while another choice of orbitals often changes a share by 10 to 60% of itself."}, "notes": ["Our DFT code projects the states on free atoms' orbitals, made orthogonal by Löwdin's method, and our own script averages over energy, so counts and shares are approximate.", "A shell's centre is the mean energy of the middle 80% of its filled states, over all its element's atoms, and its marks are the means around their 10% and 90% points. Its count includes its share of the bonds, so a formally empty shell has one too.", "What a shell has below the lowest energy that is counted, as in the 2s bands of N, O and F, is left out, so its count can be short.", "Energies are from the valence-band top, and states are counted down to −12 eV. A shell may have gaps between its marks, so its centre is a mean and needn't be a level. Weight in a distant band can pull a mark far out, and the centre too.", "The U lowers the filled states of the shell that it acts on and raises the empty ones, so these figures depend on its size.", "The shares of the highest filled and the lowest empty state are means over any states that are degenerate with them. Those within 0.3 eV can differ, since a flatter band nearby can outweigh that state.", "The empty d shell of Ca is projected on for the shares, and not for the counts.", "The d shell of Ca is wide enough to take in part of the neighbours' states, so its weight in the filled states can be too high.", "These states are calculated without spin–orbit coupling, which would split Se 4p.", "The remaining notes are on the crystal's structure and ground state.", "In our tests on oxides of divalent Mn or Ni, the gap in r²SCAN with a U was mostly too narrow, by up to 1.8 eV.", "r²SCAN+U can choose the wrong magnetic order, or give one to a crystal that really has none."], "caution": "Some of these results are doubtful; see the notes after them.", "structure": {"cell": {"a": 7.098, "c": 6.198}, "sites": [["Ca", "2a", 0, 0, 0], ["Mn", "2c", 0, 0.5, 0.25], ["Se", "2b", 0, 0, 0.5], ["Se", "2d", 0, 0.5, 0.75], ["O", "8i", 0.1825, 0, 0.6647], ["O", "8i", 0.3224, 0, 0.0802]], "relaxed_in": "r²SCAN+U (U = 1.7 eV on Mn)", "starting_structure": "a calculated one from the Alexandria database"}, "values": {"filled_shells": {"Mn 3d": {"electrons_per_atom": 5.1, "centre_eV": -1.45, "lower_mark_eV": -3.4, "upper_mark_eV": -0.2}, "Se 4p": {"electrons_per_atom": 1.4, "centre_eV": -5.56, "lower_mark_eV": -6.1, "upper_mark_eV": -3.6}, "O 2p": {"electrons_per_atom": 5.0, "centre_eV": -2.37, "lower_mark_eV": -6.0, "upper_mark_eV": -0.5}}, "shares_within_0.3_eV_of_the_valence_band_top_percent": {"O 2p": 63, "Mn 3d": 34, "Ca 3d": 1, "the rest": 2}, "shares_within_0.3_eV_of_the_conduction_band_bottom_percent": {"O 2p": 28, "Mn 3d": 3, "Ca 3d": 1, "the rest": 68}, "shares_of_the_highest_filled_state_percent": {"O 2p": 66, "Mn 3d": 32, "the rest": 1}, "shares_of_the_lowest_empty_state_percent": {"O 2p": 25, "Mn 3d": 3, "Ca 3d": 1, "the rest": 71}}, "ground_state": {"method": "r²SCAN+U", "program": "our DFT code", "energy_above_hull_meV_per_atom": 65, "magnetic_order": "antiferromagnetic"}, "notes_on_the_results": {"notes": ["The rest of the states lies in shells that aren't named, such as most elements' outer s, or in no orbital, as between the atoms. At the conduction-band bottom it is so large that the named shells are a poor description. Most metals' empty p shells aren't projected on, so their neighbours' counts and shares take in part of that weight."]}, "run_times": {"this_property": ["Our DFT code, r²SCAN+U single point with density of states, 2 runs (24 atoms, 75 k-points, 726-point k-mesh for the density of states, spin-polarised): 2.1 to 2.5 min each on 16 vCPUs (AMD EPYC).", "Of these, the runs added for the analysis of the shells (methods run: r²SCAN+U) used 34 vCPU-minutes.", "Of these, the runs added for the analysis of the band edges (methods run: r²SCAN+U) used 41 vCPU-minutes.", "A calculation may also rest on runs that weren't added for it."]}}